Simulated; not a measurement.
{"formula": "BaPd4Ga8", "space_group": "I4/mmm", "property": "optical response and colour of a metal", "method": {"name": "r²SCAN", "program": "dft", "known_error": "In our tests on 21 metals, its reflectance near 633 nm missed the measured one by 4 percentage points in the median, but by 19 to 28 in copper, TiN and AuAl₂, and in an earlier test by 38 in VN."}, "notes": ["The spectrum is that of independent particles, without local fields or spin–orbit coupling. The free electrons' damping isn't calculated, but taken as 0.1 eV. The transitions between bands are smeared by 0.1 eV, and their lifetimes, which would smooth peaks and dips, are left out.", "A reflectance is a flat surface's at normal incidence, and the colour is that of its mirror reflection in daylight. They and ε are means over polarisations. The film is free-standing and has that mean ε, and the sunlight is AM1.5G. The sphere is far smaller than the wavelength, and a value for a range is a mean over photon energy.", "The lowest plasmon is taken as the first energy at which ε₁ rises through zero with an ε₂ under 2, or under 5 if that zero is sharp. The strongest peak of energy loss can lie far higher. Over 8 eV ε₁ often grazes zero, so the plasmon can be many eV wide, and another zero could have counted. Its energy hasn't been tested against measurement."], "values": {"unscreened_plasma_energy_of_free_electrons_eV": 4.27, "least_unscreened_plasma_energy_over_polarisations_eV": 3.3, "polarisation_of_plasmon_and_onset": "across c", "lowest_plasmon_eV": 13.21, "interband_onset_eV": null, "reflectance_percent": {"450 nm": 59, "550 nm": 62, "633 nm": 61, "650 nm": 61}, "permittivity_at_633_nm": {"ε1": -2.8, "ε2": 26}, "interband_ε2": {"0.5 eV": 76, "0.75 eV": 57, "1 eV": 46, "1.25 eV": 33, "1.5 eV": 29, "2 eV": 26, "3 eV": 11, "5 eV": 8.8}, "plasmonic_quality_−ε1/ε2_at_633_nm": 0.11, "colour_CIELAB": {"L*": 83, "a*": -2, "b*": 2, "C*": 3}, "sunlight_absorbed_by_an_opaque_piece_percent": 36, "daylight_through_a_10_nm_film_percent": 18, "width_of_hyperbolic_range_eV": 0.0, "absorption_of_a_small_sphere_in_water_um2_per_um3": {"400 to 700 nm": 16, "700 to 1350 nm": 4.2}, "mean_interband_ε2_from_800_to_2500_nm": 46}, "structure": {"cell": {"a": 9.035, "c": 5.509}, "sites": [["Ba", "2a", 0, 0, 0], ["Pd", "8f", 0.25, 0.25, 0.25], ["Ga", "8i", 0.3537, 0, 0], ["Ga", "8j", 0.2675, 0.5, 0]], "relaxed_in": "r²SCAN", "starting_structure": "a guess, made by putting other elements into a known structure and scaling its cell"}, "ground_state": {"method": "r²SCAN", "program": "dft", "energy_above_hull_meV_per_atom": 126, "magnetic_order": "none"}, "notes_on_the_results": {"notes": ["The free electrons' plasma energy is 4.27 eV (4.7 across c and 3.3 along c). The plasmon is given for light polarised across c, where the crystal conducts best. With the transitions between bands, the lowest plasmon lies at 13.21 eV, where that polarisation's ε₁ rises through zero and ε₂, with the free electrons' part, is 0.87.", "For light polarised across c, the ε₂ of the transitions between bands is already over 1 at 0.3 eV, the lowest energy that is looked at, so no onset is given. A clear window, in which it stays under 1 just above the plasmon, is looked for only where the plasmon lies under 5 eV.", "At 633 nm, by axis, ε is −6.8 + 22i across c and 5.4 + 34i along c. Depending on the polarisation, it reflects 62% across c and 60% along c, a contrast of 2 points.", "The absorption of a small sphere of it in water has no strong, clear peak between 0.5 and 5 eV, but rises to 61 μm² per μm³ by 5 eV. The sphere's plasmon needs ε₁ near −3.5 and a small ε₂.", "From 0.60 eV to 2.06 eV, ε₁ is negative for one polarisation and positive for another. But to count as hyperbolic it has to be larger in size than ε₂ in both, and no such range is 0.05 eV wide. Within that stretch it comes nearest at 0.84 eV, where ε is −29 + 61i across c and 13 + 39i along c."]}, "run_times": {"this_property": ["r²SCAN single point with independent-particle optics (13 atoms, 256 k-points, 128-point k-mesh for the optics, 186 bands, k·p interpolation between the k-points): 1.9 min on 4 vCPUs (AMD EPYC)."]}}